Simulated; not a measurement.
{"formula": "Eu5Ru2O12", "space_group": "C2/m", "property": "altermagnetism and spin splitting", "method": {"name": "r²SCAN", "program": "dft", "known_error": "Its classing of a given order agreed with a second analysis for all 137 antiferromagnets in our tests, so it is as sure as the calculated order and structure."}, "notes": ["These values belong to the calculated collinear order, which may well not be the real one, and another order would have others.", "The remaining notes are on the crystal's structure and ground state.", "r²SCAN puts Eu's filled 4f levels too high, which narrows the gap of a compound of divalent Eu or closes it, and its volume can be 5% too small. It also binds trivalent Eu too weakly, by about 0.6 eV for each Eu atom beyond its usual error, in our test against measurement.", "Beside the open 4f shell of trivalent Ce, Eu or Yb, the gap in r²SCAN usually opens at the 4f levels, and was 4 to 8 times too narrow in our tests on five oxides.", "r²SCAN can choose the wrong magnetic order, or give one to a crystal that really has none."], "caution": "The crystal's structure or ground state is in some doubt; see the notes after the results.", "values": {"is_altermagnet": false, "largest_spin_moment_within_a_sphere_μB": 6.0}, "structure": {"cell": {"a": 12.561, "b": 5.849, "c": 7.495, "beta": 107.53}, "sites": [["Eu", "2a", 0, 0, 0], ["Eu", "4i", 0.3061, 0, 0.1427], ["Eu", "4i", 0.3112, 0, 0.6693], ["Ru", "4h", 0, 0.2357, 0.5], ["O", "4i", 0.0006, 0, 0.6878], ["O", "4i", 0.4993, 0, 0.3248], ["O", "8j", 0.1542, 0.2503, 0.0761], ["O", "8j", 0.1605, 0.2573, 0.5797]], "relaxed_in": "r²SCAN", "starting_structure": "a calculated one from the Open Quantum Materials Database"}, "ground_state": {"method": "r²SCAN", "program": "dft", "energy_above_hull_meV_per_atom": 0, "magnetic_order": "antiferromagnetic"}, "notes_on_the_results": {"notes": ["In the calculated order, Ru spins are parallel out to 2.76 Å, and opposed in all of the Ru–Ru pairs at 3.09 Å. In the calculated order, Eu spins are opposed in all of the Eu2–Eu3 pairs at 3.57 Å and in half of the Eu2–Eu2 pairs at 3.65 Å. An element's sites are numbered as they come in the structure. The real crystal's pattern can be another.", "It isn't an altermagnet, since a translation takes one spin's atoms to the other's, which makes the two spins' bands the same at every k-point. None of the orders that were searched is one.", "The remaining notes are on the crystal's structure and ground state.", "Its Eu has a moment of about 6 μB, which marks it as trivalent, or nearly so. The real trivalent ion has no moment in its ground state, since its orbital moment, which is left out here, cancels its spin. r²SCAN also puts its one empty majority-spin 4f level at or just above the Fermi level, which closes any real gap or makes it far too narrow.", "In its magnetic order, a distortion strains the crystal by up to 0.7% and shifts atoms by up to 0.03 Å, which is averaged out in the structure that is given.", "The ground state leaves out spin–orbit coupling, which is strong on Ru, and can change or remove the moments, and with them the order and any gap."]}}